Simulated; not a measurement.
{"formula": "ZnMn2O4", "space_group": "I4_1/amd", "property": "relaxed structure and ground state", "method": {"name": "vdW-DF2", "program": "VASP 6.6.1", "in_general": "The crystal is relaxed with density functional theory in VASP, a plane-wave PAW code, using vdW-DF2, a nonlocal van der Waals functional, with spin. DFT starts from a learned potential's guess (PET-MAD or PET-OMat) where that lies near the starting structure, and from the starting structure too where the guess goes far. A few collinear magnetic orders are tried wherever a moment survives, and the relaxation keeps the starting symmetry unless such an order lowers it. All this is at 0 K, for perfectly ordered crystals, without zero-point energy, spin–orbit coupling or a Hubbard U. VASP gives the energies, forces and stresses, and our own optimiser moves the atoms and the cell, with the stress corrected for the finite cutoff.", "caveats": ["This functional's exchange is a GGA's, which makes a magnetic insulator's gap far too narrow, or closes it. In our test rev-vdW-DF2 gave NiCl₂ 1.0 eV, where HSE06 gave 4.2."]}, "notes": ["This functional's exchange is a GGA's, which makes a magnetic insulator's gap far too narrow, or closes it. In our test rev-vdW-DF2 gave NiCl₂ 1.0 eV, where HSE06 gave 4.2."], "values": {"volume_Å3_per_atom": 11.69, "density_g_per_cm3": 4.85, "formation_energy_eV_per_atom": -1.926, "band_gap_eV": 0.97, "least_direct_gap_eV": 1.07, "magnetic_order": "antiferromagnetic", "net_spin_moment_μB_per_formula_unit": 0.0, "largest_atomic_spin_moment_μB": 3.13}, "structure": {"origin_choice": 2, "cell": {"a": 5.835, "c": 9.615}, "sites": [["Zn", "4a", 0, 0.75, 0.125], ["Mn", "8d", 0, 0, 0.5], ["O", "16h", 0, 0.0266, 0.2536]], "relaxed_in": "vdW-DF2", "starting_structure": "a measured one from the Crystallography Open Database", "before_relaxation": {"space_group": "I4_1/amd", "origin_choice": 2, "cell": {"a": 5.722, "c": 9.236}, "sites": [["Zn", "4a", 0, 0.75, 0.125], ["Mn", "8d", 0, 0, 0.5], ["O", "16h", 0, 0.023, 0.261]]}}, "measured": ["Measured at an unlisted temperature: a = 5.722 Å and c = 9.236 Å (Annales de Chimie, page 301, 1972; COD 9012842). The relaxed volume is 8.3% larger. In the measured cell, the relaxed fractional coordinates put every atom within 0.08 Å of its measured place."], "notes_on_the_results": {"notes": ["Relaxed ZnMn₂O₄: space group I4_1/amd, 14 atoms in the primitive cell, 11.69 Å³ per atom, 4.85 g/cm³", "Neighbours: Zn has 4 O at 2.03 Å [ZnO₄ tetrahedron, angles 105 to 112°]. Mn has 6 O (4 at 1.96 and 2 at 2.37 Å) [MnO₆ octahedron, uneven bonds, angles 84 to 96°]. O has 3 Mn (2 at 1.96 and 1 at 2.37 Å) and 1 Zn at 2.03 Å. The shortest Mn–Mn distance is 2.92 Å, Zn–Mn 3.48 Å and Zn–Zn 3.78 Å.", "Formation energy: −1.926 eV per atom, from hcp Zn (space group P6_3/mmc), antiferromagnetic γ-Mn (space group I4/mmm, not its usual form) and O₂ molecules.", "Magnetism: antiferromagnetic, with no net moment. Spins are opposed in all of the Mn–Mn pairs at 2.92 Å and in half at 3.17 Å. The spins form alternating (110) layers, 2.1 Å apart. The moments within atomic spheres, whose radii are about 0.4 of each atom's shortest bond and so grow with it, are Mn ±3.13, O ±0.04 μB.", "This is the lowest state found from eight collinear starts. On the structure relaxed from parallel spins, rougher runs with fewer k-points give the states these energies in meV per Mn, by the share of Mn–Mn pairs that are opposed: this order (all at 2.93 Å, half at 3.18 Å and all at 5.65 Å), −98; all at 2.93 Å, half at 3.18 Å and none at 5.65 Å, −97; half at 2.93 Å, 3/4 at 3.18 Å and half at 5.65 Å, −74; half at 2.93 Å, half at 3.18 Å and half at 5.65 Å, −61; parallel, 0. With each relaxed and with the full k-points, this state lies 101 meV per Mn below parallel spins. The list leaves out further states, from −53 up.", "This order strains the crystal by up to 0.5%, which is averaged out in the structure above.", "Band gap (vdW-DF2): 0.97 eV, indirect, from the zone-boundary point k = (0.5, 0.5, 0) to a point near k = (0.51, 0.49, 0.49). The least direct gap is 1.07 eV, at a point near k = (0.5, 0.5, 0.29). Here k is in the reciprocal axes of the conventional cell."]}, "run_times": {"this_calculation": ["VASP, vdW-DF2 single point, 9 runs (14 atoms, spin-polarised): from 39 s (3×3×3 k-mesh, light settings) to 3.5 min (128 k-points) on 16 vCPUs, summing to 16 min.", "VASP, vdW-DF2 single point, 4 runs (28 atoms, 32 k-points, spin-polarised, light settings): 2.5 to 4.1 min each on 32 vCPUs, summing to 12 min.", "The learned potential PET-OMat, finite-difference Hessian to precondition DFT's relaxation, 2 runs (14 atoms): 11 to 14 s each on 4 vCPUs (AMD EPYC).", "VASP, vdW-DF2 relaxation, 2 runs (14 atoms, spin-polarised): 3.1 min (32 k-points, 3 steps) and 4.6 min (75 k-points, 4 steps) on 16 vCPUs (AMD EPYC).", "VASP, vdW-DF2 single point with band energies (14 atoms, 5×5×5 k-mesh, bands at 190 k-points, spin-polarised): 8.3 min on 16 vCPUs (AMD EPYC).", "Together these used 15 vCPU-hours."]}}